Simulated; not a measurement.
{"material": "amorphous Ti₀.₇Al₀.₃O₁.₈₅ on SiGe₃", "family": "amorphous insulators on silicon, germanium and other cubic channels", "design": {"channel": "SiGe3", "host": "Ti", "guest": "Al", "share": 0.3, "nitrogen": 0}, "what": "one periodic stack of amorphous Ti₀.₇Al₀.₃O₁.₈₅ and SiGe₃(001), with two interfaces", "formula": "Al14Ti32Ge64O101Si24", "method": "A stack is periodic, with two abrupt interfaces on SiGe₃(001), and has no native oxide, interlayer, hydrogen or fixed charge. The insulator has just enough extra anions to take the electrons of the faces' cut bonds. The channel is an unstrained, ordered cell of eight atoms, and not a random alloy. The insulator was melted and quenched between the faces by the learned potential PET-MAD, with every mass set to 25 u, under restraints that keep the channel whole, its back bonds free of anions, the anions apart and the film unpolarised. Then r²SCAN relaxed it for up to about eight steps at one k-point, with the channel's inner planes held, and lined up the two sides by the potentials at their atoms. The insulator's edges are medians over 6 cells of the glass alone, which PET-MAD quenched and r²SCAN relaxed. They are from PBE0 with 1/ε∞ of exact exchange, in one snapshot of PET-MAD's zero-point and 300 K vibrations. The channel's edges are HSE06's at r²SCAN's lattice, with the valence edge raised as spin–orbit coupling raises r²SCAN's. The code is our DFT code, but for the channel's lattice and spin–orbit shift and the glass's ε∞, which are VASP's.", "check_against_measurements": {"summary": "This method failed its check, against internal photoemission from one group on 12 channels and photoemission from seven groups on silicon. Between channels, a change in the insulator's conduction edge over the channel's valence edge was 0.68 eV off (root mean square), where 0.5 was allowed and predicting no change gives 0.70. A change of insulator was 0.69 eV off for electrons, against 0.64, and 0.87 for holes, against 0.92. Without silica, both were about twice as far off as predicting no change. Against internal photoemission, the conduction edges of insulators other than silica lay 0.5 eV too low on silicon, on average, and 0.5 eV too high on germanium. Barriers for holes were 0.7 eV too high on average, and Al₂O₃'s and HfO₂'s on silicon 0.9 to 2.3 eV too high. Nine of the alloy channels weren't compared, SiGe among them. The channel's gap, which the barrier for electrons subtracts, is unchecked, as are the density, the permittivity and the bonds.", "properties": {}}, "caveats": ["The potential feels no long-range field, and it sets where the ions near the interface end up, and so the interface's dipole. Melting eight pairs again in r²SCAN moved their mean barriers by up to 0.7 eV, and the standard errors leave that out.", "A stack has a gap if r²SCAN gives it over 0.3 eV at its one k-point. The others are averaged in, and the mean is unsound if they are the majority.", "By our own rule, a cell is partly crystallised if its cations' strongest Bragg peak is over half a perfect crystal's. Glassy ones have 0.15 to 0.4 of it, and some lie between.", "The hybrid's gaps of these glasses can miss those of real films by about 2 eV either way. Silica's is 9.9 eV against a measured 8.9 (Afanas'ev and Stesmans, 2000)."], "this_stack": {"electron_barrier_ev": 0.677, "hole_barrier_ev": 3.796, "r2scan_gap_at_one_k_point_ev": 0.494}, "mean_of_all_stacks": {"electron_barrier_ev": 0.985, "hole_barrier_ev": 3.488, "percent_with_a_gap": 90.0}, "partly_crystallised": false, "strongest_bragg_peak_of_the_cations": 0.2, "mean_atom_of_the_channel_faces": {"bonds_to_insulator_anions": 2.062, "bonds_to_insulator_cations": 0.0, "bonds_along_the_face": 0.0, "share_with_under_four_bonds": 0.0}, "largest_force_left_ev_angstrom": 0.116, "quench_ps": 14.1, "structure_from_learned_potential": {"lattice_angstrom": [[11.229, 0.0, 0.0], [0.0, 11.229, 0.0], [0.0, 0.0, 31.633]], "sites_fractional": [["Ge", 0.97, 0.9838, 0.4487], ["Ge", 0.2455, 0.2616, 0.431], ["Ge", 0.9826, 0.4799, 0.4479], ["Ge", 0.2798, 0.8036, 0.4484], ["Ge", 0.4946, 0.0032, 0.4346], ["Ge", 0.6847, 0.2238, 0.4538], ["Ge", 0.4564, 0.4594, 0.4441], ["Ge", 0.7498, 0.7791, 0.4459], ["Ge", 0.3655, 0.1237, 0.3921], ["Ge", 0.3673, 0.6318, 0.4054], ["Ge", 0.855, 0.1309, 0.406], ["Ge", 0.857, 0.6183, 0.4056], ["Si", 0.1208, 0.3962, 0.3951], ["Si", 0.1217, 0.8847, 0.403], ["Si", 0.6106, 0.368, 0.4004], ["Si", 0.6269, 0.8808, 0.3948], ["Si", 0.2404, 0.9947, 0.3542], ["Si", 0.2526, 0.5103, 0.3553], ["Si", 0.7514, 0.004, 0.3551], ["Si", 0.7415, 0.4936, 0.358], ["Ge", 0.9949, 0.2524, 0.3582], ["Ge", 0.9971, 0.7457, 0.3602], ["Ge", 0.4988, 0.2485, 0.353], ["Ge", 0.4999, 0.7467, 0.3569], ["Ge", 0.1264, 0.1236, 0.3106], ["Ge", 0.3736, 0.3764, 0.3106], ["Ge", 0.1264, 0.6236, 0.3106], ["Ge", 0.3736, 0.8764, 0.3106], ["Ge", 0.6264, 0.1236, 0.3106], ["Ge", 0.8736, 0.3764, 0.3106], ["Ge", 0.6264, 0.6236, 0.3106], ["Ge", 0.8736, 0.8764, 0.3106], ["Ge", 0.0014, 0.9986, 0.2652], ["Ge", 0.2486, 0.2514, 0.2652], ["Ge", 0.0014, 0.4986, 0.2652], ["Ge", 0.2486, 0.7514, 0.2652], ["Ge", 0.5014, 0.9986, 0.2652], ["Ge", 0.7486, 0.2514, 0.2652], ["Ge", 0.5014, 0.4986, 0.2652], ["Ge", 0.7486, 0.7514, 0.2652], ["Ge", 0.3736, 0.1236, 0.2209], ["Ge", 0.3736, 0.6236, 0.2209], ["Ge", 0.8736, 0.1236, 0.2209], ["Ge", 0.8736, 0.6236, 0.2209], ["Si", 0.1264, 0.3764, 0.2209], ["Si", 0.1264, 0.8764, 0.2209], ["Si", 0.6264, 0.3764, 0.2209], ["Si", 0.6264, 0.8764, 0.2209], ["Si", 0.2486, 0.9986, 0.1775], ["Si", 0.2486, 0.4986, 0.1775], ["Si", 0.7486, 0.9986, 0.1775], ["Si", 0.7486, 0.4986, 0.1775], ["Ge", 0.0014, 0.2514, 0.1775], ["Ge", 0.0014, 0.7514, 0.1775], ["Ge", 0.5014, 0.2514, 0.1775], ["Ge", 0.5014, 0.7514, 0.1775], ["Ge", 0.1264, 0.1236, 0.1331], ["Ge", 0.3736, 0.3764, 0.1331], ["Ge", 0.1264, 0.6236, 0.1331], ["Ge", 0.3736, 0.8764, 0.1331], ["Ge", 0.6264, 0.1236, 0.1331], ["Ge", 0.8736, 0.3764, 0.1331], ["Ge", 0.6264, 0.6236, 0.1331], ["Ge", 0.8736, 0.8764, 0.1331], ["Ge", 0.004, 0.0032, 0.0854], ["Ge", 0.2494, 0.2512, 0.0873], ["Ge", 0.005, 0.5025, 0.0884], ["Ge", 0.246, 0.7507, 0.0868], ["Ge", 0.5003, 0.0036, 0.0866], ["Ge", 0.7489, 0.2504, 0.0864], ["Ge", 0.5052, 0.4988, 0.0889], ["Ge", 0.7516, 0.7498, 0.088], ["Ge", 0.3521, 0.1075, 0.0419], ["Ge", 0.3766, 0.6198, 0.0455], ["Ge", 0.8777, 0.1297, 0.0398], ["Ge", 0.8795, 0.6249, 0.0447], ["Si", 0.1344, 0.3886, 0.0442], ["Si", 0.133, 0.883, 0.0407], ["Si", 0.6284, 0.3809, 0.0432], ["Si", 0.6392, 0.8831, 0.0448], ["Si", 0.2732, 0.9137, 0.9854], ["Si", 0.2839, 0.4773, 0.9991], ["Si", 0.7737, 0.9836, 0.9979], ["Si", 0.7752, 0.4867, 0.0026], ["Ge", 0.9887, 0.2899, 0.0006], ["Ge", 0.9816, 0.774, 0.9997], ["Ge", 0.4751, 0.2609, 0.0073], ["Ge", 0.494, 0.7674, 0.0064], ["O", 0.3907, 0.5744, 0.8871], ["O", 0.6893, 0.0458, 0.8286], ["Al", 0.9621, 0.7788, 0.5917], ["Ti", 0.7587, 0.2458, 0.5686], ["Ti", 0.8154, 0.9519, 0.8367], ["O", 0.5935, 0.2811, 0.5794], ["O", 0.9904, 0.0468, 0.5007], ["Al", 0.0827, 0.4036, 0.7168], ["O", 0.5088, 0.1743, 0.814], ["Al", 0.5916, 0.8121, 0.7821], ["O", 0.5522, 0.6511, 0.7879], ["O", 0.0686, 0.1312, 0.5849], ["O", 0.5416, 0.4538, 0.9346], ["Ti", 0.0211, 0.8738, 0.758], ["O", 0.9778, 0.3164, 0.8729], ["O", 0.5227, 0.0504, 0.8924], ["O", 0.1866, 0.3018, 0.7342], ["O", 0.9378, 0.9655, 0.7987], ["Ti", 0.8816, 0.2842, 0.756], ["O", 0.8717, 0.8669, 0.4641], ["Al", 0.4775, 0.0313, 0.8396], ["O", 0.3179, 0.0104, 0.8435], ["Ti", 0.3886, 0.427, 0.9136], ["O", 0.4218, 0.9388, 0.6685], ["Al", 0.662, 0.206, 0.825], ["Ti", 0.2772, 0.9296, 0.6973], ["O", 0.7299, 0.8127, 0.8115], ["O", 0.7196, 0.5789, 0.9677], ["O", 0.1395, 0.8935, 0.8066], ["O", 0.0037, 0.7286, 0.9458], ["O", 0.6337, 0.4972, 0.7277], ["O", 0.9543, 0.6453, 0.85], ["O", 0.811, 0.2437, 0.8079], ["O", 0.5431, 0.2164, 0.9593], ["O", 0.6128, 0.3902, 0.8089], ["O", 0.2387, 0.7713, 0.6843], ["O", 0.9967, 0.5316, 0.5008], ["Al", 0.9292, 0.0623, 0.5542], ["O", 0.5225, 0.4828, 0.4936], ["Al", 0.6562, 0.5277, 0.7811], ["Ti", 0.6408, 0.4497, 0.5307], ["O", 0.0002, 0.5143, 0.593], ["O", 0.398, 0.904, 0.4632], ["Ti", 0.851, 0.9154, 0.6719], ["O", 0.435, 0.3326, 0.8701], ["O", 0.1219, 0.1396, 0.8003], ["Ti", 0.69, 0.7057, 0.5457], ["O", 0.7491, 0.5545, 0.5116], ["O", 0.7692, 0.0639, 0.571], ["Ti", 0.0738, 0.027, 0.8378], ["O", 0.3478, 0.3525, 0.4606], ["O", 0.1161, 0.9718, 0.7272], ["O", 0.584, 0.1026, 0.4658], ["O", 0.3714, 0.6976, 0.5693], ["Ti", 0.3148, 0.7059, 0.9218], ["O", 0.4924, 0.3462, 0.6649], ["O", 0.8135, 0.2426, 0.6245], ["O", 0.3882, 0.1687, 0.6493], ["O", 0.5564, 0.1084, 0.7117], ["O", 0.3077, 0.1013, 0.7258], ["Ti", 0.4947, 0.465, 0.704], ["O", 0.2474, 0.7761, 0.9689], ["O", 0.5884, 0.5807, 0.5702], ["O", 0.3625, 0.4763, 0.8101], ["O", 0.1087, 0.7414, 0.5809], ["O", 0.7899, 0.2765, 0.7113], ["Al", 0.1825, 0.2361, 0.5738], ["O", 0.4932, 0.7088, 0.9516], ["O", 0.3646, 0.3612, 0.9813], ["Al", 0.3989, 0.6088, 0.7822], ["O", 0.5167, 0.0264, 0.5956], ["O", 0.6878, 0.294, 0.5044], ["Ti", 0.9003, 0.5292, 0.5471], ["Ti", 0.6245, 0.134, 0.9218], ["O", 0.451, 0.5863, 0.6581], ["Ti", 0.1133, 0.2777, 0.8986], ["Al", 0.8649, 0.2198, 0.8619], ["Ti", 0.3651, 0.0306, 0.6106], ["O", 0.8617, 0.8288, 0.876], ["O", 0.1408, 0.1695, 0.4572], ["O", 0.666, 0.8288, 0.5784], ["Al", 0.567, 0.9592, 0.6929], ["O", 0.792, 0.4103, 0.5662], ["O", 0.4022, 0.4228, 0.5846], ["Ti", 0.4303, 0.5757, 0.5988], ["O", 0.328, 0.8723, 0.7527], ["Al", 0.2497, 0.9821, 0.8958], ["Ti", 0.9783, 0.5769, 0.7938], ["Ti", 0.2415, 0.7873, 0.555], ["Ti", 0.2372, 0.5466, 0.8495], ["O", 0.9456, 0.0536, 0.6587], ["Ti", 0.9004, 0.2267, 0.6695], ["O", 0.2022, 0.9983, 0.6481], ["O", 0.4478, 0.3359, 0.7454], ["O", 0.9089, 0.7928, 0.6443], ["O", 0.1541, 0.1251, 0.8828], ["O", 0.2193, 0.7685, 0.4976], ["Ti", 0.2824, 0.6217, 0.6795], ["O", 0.1841, 0.3415, 0.6141], ["O", 0.8837, 0.8835, 0.7253], ["O", 0.1201, 0.5184, 0.8128], ["O", 0.9384, 0.3302, 0.4606], ["O", 0.6651, 0.766, 0.4928], ["O", 0.3332, 0.8391, 0.8947], ["Ti", 0.0283, 0.7612, 0.8919], ["O", 0.8694, 0.3898, 0.9834], ["O", 0.3052, 0.6954, 0.8136], ["Al", 0.6622, 0.974, 0.5973], ["O", 0.9672, 0.4309, 0.7557], ["O", 0.7199, 0.0384, 0.9545], ["Ti", 0.3101, 0.8621, 0.8073], ["O", 0.9166, 0.0726, 0.8647], ["O", 0.899, 0.2151, 0.5378], ["O", 0.6918, 0.957, 0.6547], ["O", 0.8587, 0.6917, 0.5618], ["O", 0.2561, 0.0126, 0.9499], ["O", 0.9745, 0.9344, 0.584], ["O", 0.489, 0.8911, 0.814], ["O", 0.7137, 0.2275, 0.8803], ["O", 0.0057, 0.3551, 0.6699], ["Ti", 0.6018, 0.5967, 0.9292], ["O", 0.331, 0.1792, 0.5768], ["O", 0.1302, 0.3021, 0.5273], ["Ti", 0.1557, 0.1478, 0.7446], ["O", 0.1032, 0.9061, 0.8861], ["O", 0.2826, 0.935, 0.5731], ["Ti", 0.0255, 0.2301, 0.4955], ["O", 0.797, 0.5754, 0.7994], ["O", 0.6034, 0.8593, 0.7315], ["O", 0.4129, 0.9042, 0.9996], ["O", 0.0171, 0.7043, 0.7646], ["O", 0.1716, 0.6638, 0.8856], ["Ti", 0.1135, 0.4705, 0.6302], ["Al", 0.0664, 0.0167, 0.6219], ["O", 0.8699, 0.8823, 0.9865], ["O", 0.0709, 0.2666, 0.9533], ["O", 0.6807, 0.6296, 0.8795], ["O", 0.2723, 0.5398, 0.9537], ["Ti", 0.4494, 0.2815, 0.606], ["O", 0.2494, 0.5721, 0.6246], ["O", 0.371, 0.5705, 0.7298], ["Ti", 0.7913, 0.6926, 0.8465], ["Ti", 0.435, 0.2027, 0.7045], ["Ti", 0.4584, 0.341, 0.8104], ["O", 0.1449, 0.5266, 0.6913], ["O", 0.22, 0.4042, 0.8855], ["O", 0.9853, 0.1859, 0.7311]]}, "structure_after_r2scan": {"lattice_angstrom": [[11.229, 0.0, 0.0], [0.0, 11.229, 0.0], [0.0, 0.0, 31.633]], "sites_fractional": [["Ge", 0.9751, 0.9766, 0.446], ["Ge", 0.2528, 0.2598, 0.4298], ["Ge", 0.9896, 0.4722, 0.4462], ["Ge", 0.2842, 0.7977, 0.4459], ["Ge", 0.4978, 0.9973, 0.4338], ["Ge", 0.6874, 0.2162, 0.451], ["Ge", 0.4596, 0.4565, 0.4413], ["Ge", 0.7572, 0.7734, 0.4438], ["Ge", 0.3696, 0.1196, 0.3919], ["Ge", 0.3704, 0.6288, 0.4043], ["Ge", 0.8584, 0.1253, 0.4057], ["Ge", 0.8615, 0.6117, 0.4052], ["Si", 0.1265, 0.3916, 0.394], ["Si", 0.1266, 0.8813, 0.4019], ["Si", 0.6123, 0.364, 0.3994], ["Si", 0.6306, 0.8766, 0.3946], ["Si", 0.2417, 0.9948, 0.3533], ["Si", 0.2535, 0.5098, 0.3542], ["Si", 0.7514, 0.0027, 0.3544], ["Si", 0.7423, 0.4923, 0.3571], ["Ge", 0.9948, 0.2507, 0.3578], ["Ge", 0.9987, 0.7441, 0.3596], ["Ge", 0.4988, 0.2468, 0.3521], ["Ge", 0.5009, 0.7461, 0.356], ["Ge", 0.1264, 0.1236, 0.3106], ["Ge", 0.3736, 0.3764, 0.3106], ["Ge", 0.1264, 0.6236, 0.3106], ["Ge", 0.3736, 0.8764, 0.3106], ["Ge", 0.6264, 0.1236, 0.3106], ["Ge", 0.8736, 0.3764, 0.3106], ["Ge", 0.6264, 0.6236, 0.3106], ["Ge", 0.8736, 0.8764, 0.3106], ["Ge", 0.0014, 0.9986, 0.2652], ["Ge", 0.2486, 0.2514, 0.2652], ["Ge", 0.0014, 0.4986, 0.2652], ["Ge", 0.2486, 0.7514, 0.2652], ["Ge", 0.5014, 0.9986, 0.2652], ["Ge", 0.7486, 0.2514, 0.2652], ["Ge", 0.5014, 0.4986, 0.2652], ["Ge", 0.7486, 0.7514, 0.2652], ["Ge", 0.3736, 0.1236, 0.2209], ["Ge", 0.3736, 0.6236, 0.2209], ["Ge", 0.8736, 0.1236, 0.2209], ["Ge", 0.8736, 0.6236, 0.2209], ["Si", 0.1264, 0.3764, 0.2209], ["Si", 0.1264, 0.8764, 0.2209], ["Si", 0.6264, 0.3764, 0.2209], ["Si", 0.6264, 0.8764, 0.2209], ["Si", 0.2486, 0.9986, 0.1775], ["Si", 0.2486, 0.4986, 0.1775], ["Si", 0.7486, 0.9986, 0.1775], ["Si", 0.7486, 0.4986, 0.1775], ["Ge", 0.0014, 0.2514, 0.1775], ["Ge", 0.0014, 0.7514, 0.1775], ["Ge", 0.5014, 0.2514, 0.1775], ["Ge", 0.5014, 0.7514, 0.1775], ["Ge", 0.1264, 0.1236, 0.1331], ["Ge", 0.3736, 0.3764, 0.1331], ["Ge", 0.1264, 0.6236, 0.1331], ["Ge", 0.3736, 0.8764, 0.1331], ["Ge", 0.6264, 0.1236, 0.1331], ["Ge", 0.8736, 0.3764, 0.1331], ["Ge", 0.6264, 0.6236, 0.1331], ["Ge", 0.8736, 0.8764, 0.1331], ["Ge", 0.0043, 0.0012, 0.0853], ["Ge", 0.2523, 0.2487, 0.0872], ["Ge", 0.0051, 0.5011, 0.0883], ["Ge", 0.2461, 0.7482, 0.0867], ["Ge", 0.498, 0.003, 0.0862], ["Ge", 0.7492, 0.2486, 0.0867], ["Ge", 0.5056, 0.4964, 0.0887], ["Ge", 0.7506, 0.7498, 0.0881], ["Ge", 0.3472, 0.1013, 0.0399], ["Ge", 0.3737, 0.6136, 0.0445], ["Ge", 0.8745, 0.1246, 0.0395], ["Ge", 0.8745, 0.62, 0.0444], ["Si", 0.1321, 0.3822, 0.044], ["Si", 0.1294, 0.8761, 0.0398], ["Si", 0.6253, 0.3735, 0.0426], ["Si", 0.6343, 0.879, 0.0441], ["Si", 0.266, 0.9031, 0.9843], ["Si", 0.2794, 0.4695, 0.9991], ["Si", 0.7703, 0.9774, 0.9982], ["Si", 0.7727, 0.4778, 0.0035], ["Ge", 0.9864, 0.2828, 0.0009], ["Ge", 0.9759, 0.7673, 0.9992], ["Ge", 0.4736, 0.2518, 0.0064], ["Ge", 0.4902, 0.7601, 0.0053], ["O", 0.3765, 0.5587, 0.885], ["O", 0.685, 0.0332, 0.8224], ["Al", 0.9732, 0.762, 0.5893], ["Ti", 0.7638, 0.2304, 0.5645], ["Ti", 0.8084, 0.9373, 0.8322], ["O", 0.6014, 0.2311, 0.5836], ["O", 0.0015, 0.037, 0.4982], ["Al", 0.0844, 0.3881, 0.7147], ["O", 0.4992, 0.1564, 0.8131], ["Al", 0.585, 0.7903, 0.78], ["O", 0.5453, 0.6297, 0.7874], ["O", 0.0758, 0.1141, 0.5827], ["O", 0.5347, 0.4451, 0.9308], ["Ti", 0.0201, 0.8547, 0.7552], ["O", 0.9701, 0.3008, 0.871], ["O", 0.5236, 0.0301, 0.8902], ["O", 0.1842, 0.284, 0.7339], ["O", 0.9349, 0.9457, 0.7957], ["Ti", 0.8774, 0.2689, 0.7522], ["O", 0.8798, 0.8588, 0.4626], ["Al", 0.4733, 0.0121, 0.838], ["O", 0.3133, 0.9924, 0.8418], ["Ti", 0.3801, 0.4148, 0.9143], ["O", 0.4254, 0.9168, 0.6665], ["Al", 0.6533, 0.195, 0.822], ["Ti", 0.279, 0.9076, 0.6943], ["O", 0.7247, 0.7959, 0.8082], ["O", 0.7167, 0.5664, 0.967], ["O", 0.1358, 0.8762, 0.8037], ["O", 0.9942, 0.7203, 0.944], ["O", 0.6334, 0.4714, 0.7286], ["O", 0.9476, 0.6329, 0.8479], ["O", 0.8039, 0.2334, 0.8044], ["O", 0.5316, 0.2075, 0.9557], ["O", 0.6029, 0.3679, 0.8093], ["O", 0.2456, 0.7495, 0.6803], ["O", 0.0093, 0.523, 0.4994], ["Al", 0.9384, 0.0479, 0.5513], ["O", 0.5343, 0.4835, 0.4893], ["Al", 0.6492, 0.5056, 0.7821], ["Ti", 0.6543, 0.4453, 0.5244], ["O", 0.0135, 0.4824, 0.5897], ["O", 0.401, 0.8976, 0.4622], ["Ti", 0.8568, 0.8994, 0.6688], ["O", 0.4225, 0.316, 0.8694], ["O", 0.1224, 0.1194, 0.7974], ["Ti", 0.7062, 0.6936, 0.5435], ["O", 0.7666, 0.5441, 0.5065], ["O", 0.7799, 0.0474, 0.5693], ["Ti", 0.0677, 0.0111, 0.8353], ["O", 0.3539, 0.3496, 0.4601], ["O", 0.1159, 0.9503, 0.7238], ["O", 0.5864, 0.0977, 0.4648], ["O", 0.3804, 0.67, 0.565], ["Ti", 0.3075, 0.6917, 0.9211], ["O", 0.4948, 0.3231, 0.6639], ["O", 0.8289, 0.2303, 0.6201], ["O", 0.3984, 0.1426, 0.6471], ["O", 0.5582, 0.0853, 0.7115], ["O", 0.3061, 0.0832, 0.7225], ["Ti", 0.496, 0.44, 0.7037], ["O", 0.241, 0.7638, 0.9673], ["O", 0.6044, 0.5688, 0.5669], ["O", 0.352, 0.4571, 0.8081], ["O", 0.1177, 0.7173, 0.5791], ["O", 0.7918, 0.2612, 0.7061], ["Al", 0.1925, 0.2151, 0.5715], ["O", 0.4876, 0.6956, 0.9502], ["O", 0.3628, 0.3552, 0.9809], ["Al", 0.3917, 0.5882, 0.7804], ["O", 0.5215, 0.9915, 0.5921], ["O", 0.6918, 0.2835, 0.5033], ["Ti", 0.9125, 0.5095, 0.5449], ["Ti", 0.6177, 0.1212, 0.9206], ["O", 0.4589, 0.5634, 0.6554], ["Ti", 0.1041, 0.2624, 0.8976], ["Al", 0.8567, 0.2063, 0.8584], ["Ti", 0.3719, 0.0043, 0.6076], ["O", 0.8545, 0.817, 0.8729], ["O", 0.1479, 0.1643, 0.4549], ["O", 0.6896, 0.8124, 0.5786], ["Al", 0.5702, 0.9376, 0.6909], ["O", 0.7922, 0.3973, 0.5636], ["O", 0.427, 0.4014, 0.5809], ["Ti", 0.4472, 0.5543, 0.5956], ["O", 0.3243, 0.8544, 0.7507], ["Al", 0.243, 0.9656, 0.8938], ["Ti", 0.9704, 0.5598, 0.7921], ["Ti", 0.2495, 0.7615, 0.5519], ["Ti", 0.227, 0.5302, 0.8491], ["O", 0.9521, 0.0364, 0.6557], ["Ti", 0.9069, 0.2091, 0.666], ["O", 0.207, 0.9779, 0.6454], ["O", 0.4452, 0.3151, 0.7434], ["O", 0.923, 0.7792, 0.6421], ["O", 0.1462, 0.1104, 0.88], ["O", 0.2242, 0.7557, 0.495], ["Ti", 0.2915, 0.5997, 0.6753], ["O", 0.2041, 0.3149, 0.6138], ["O", 0.8823, 0.8696, 0.7226], ["O", 0.1098, 0.5009, 0.8114], ["O", 0.9433, 0.3244, 0.4611], ["O", 0.6765, 0.757, 0.4919], ["O", 0.3249, 0.8221, 0.892], ["Ti", 0.0196, 0.7476, 0.8902], ["O", 0.8685, 0.3838, 0.9836], ["O", 0.2972, 0.677, 0.8106], ["Al", 0.672, 0.9584, 0.5953], ["O", 0.9637, 0.4152, 0.7516], ["O", 0.7154, 0.0333, 0.9547], ["Ti", 0.3046, 0.8437, 0.8054], ["O", 0.9101, 0.0593, 0.8595], ["O", 0.905, 0.2007, 0.5353], ["O", 0.6963, 0.942, 0.6533], ["O", 0.8727, 0.6696, 0.5608], ["O", 0.2465, 0.9983, 0.9474], ["O", 0.985, 0.9164, 0.5799], ["O", 0.484, 0.8722, 0.8119], ["O", 0.7065, 0.2101, 0.8773], ["O", 0.0165, 0.3328, 0.6673], ["Ti", 0.5999, 0.5872, 0.9291], ["O", 0.3391, 0.1537, 0.5744], ["O", 0.1385, 0.2875, 0.5268], ["Ti", 0.1542, 0.1293, 0.7416], ["O", 0.0963, 0.8918, 0.8825], ["O", 0.2886, 0.9082, 0.5711], ["Ti", 0.0336, 0.2198, 0.4931], ["O", 0.7902, 0.5551, 0.7993], ["O", 0.5978, 0.8339, 0.7291], ["O", 0.4075, 0.8933, 0.9962], ["O", 0.0103, 0.6858, 0.762], ["O", 0.1619, 0.6493, 0.8842], ["Ti", 0.1275, 0.4439, 0.6273], ["Al", 0.0723, 0.9978, 0.6189], ["O", 0.8672, 0.8779, 0.9853], ["O", 0.0634, 0.2549, 0.9521], ["O", 0.6725, 0.6215, 0.8783], ["O", 0.2665, 0.527, 0.9523], ["Ti", 0.4568, 0.2553, 0.6049], ["O", 0.2595, 0.5473, 0.6211], ["O", 0.3738, 0.5493, 0.7274], ["Ti", 0.7849, 0.6793, 0.8448], ["Ti", 0.4379, 0.1804, 0.7028], ["Ti", 0.4452, 0.321, 0.8114], ["O", 0.1536, 0.5048, 0.688], ["O", 0.2099, 0.3901, 0.8844], ["O", 0.9828, 0.1682, 0.7296]]}, "definitions": "The barrier for holes is the channel's valence edge less the insulator's, and that for electrons is the insulator's conduction edge less the channel's. By our own rule, the glass's valence edge passes over one filled level for every 20 anions, which in oxides usually puts it 0.2 to 0.7 eV under the highest, and with nitrogen can put it further. Its conduction edge passes over up to as many empty levels that are spread over fewer than ten atoms.", "run_times": ["r²SCAN and HSE06 on the channel's crystal in our DFT code (8 atoms): 227 s on 16 vCPUs (AMD EPYC).", "melt, quench and vibrations of the glass with PET-MAD, 6 runs (114 atoms): 1,011 to 3,259 s each on 4 vCPUs (AMD EPYC, Intel Xeon).", "r²SCAN relaxation of the glass in our DFT code, 6 runs (114 atoms): 155 to 1,145 s each on 16 vCPUs (AMD EPYC, Intel Xeon).", "levels of the glass in our DFT code, once with HSE06 and twice with dielectric-dependent PBE0, 6 runs (114 atoms): 428 to 789 s each on 16 vCPUs (AMD EPYC, Intel Xeon).", "melt and quench of the insulator on the channel with PET-MAD, 10 runs (235 atoms): 754 to 1,261 s each on 16 vCPUs (Intel Xeon).", "r²SCAN relaxation of the stack in our DFT code, 10 runs (235 atoms): 223 to 607 s each on 16 vCPUs (Intel Xeon)."]}